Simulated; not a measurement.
{"formula": "K3NaIrO6", "space_group": "R-3c", "property": "magnetic ground state among collinear orders", "method": {"name": "r²SCAN", "program": "dft", "known_error": "On insulators without a U in our tests, it told rightly whether a magnet has a net moment or is an antiferromagnet in 124 of 135, missed measured ordered moments by 0.4 μB on average, and gave an order to 9 of 22 that really have none. Its competing phases and elements may have used any of our builds. Put on one zero, their energies agreed within 0.13 meV per atom in nine of ten, but about one magnetic run in fifty ended in another state."}, "notes": ["The moments are spins alone, and a site's is that within a sphere whose radius is about 0.4 of its atom's shortest bond. That holds only a third to three quarters of a 4d or 5d ion's spin.", "The values with spin–orbit coupling rest on a further run, with no atom moved and the spins started along c. All the others leave it out.", "The magnetic orders were compared without spin–orbit coupling, which is strong on Ir, and can change which is lowest."], "caution": "Some of these results are doubtful; see the notes after them.", "structure": {"cell": {"a": 10.155, "c": 11.671}, "sites": [["K", "18e", 0.354, 0, 0.25], ["Na", "6a", 0, 0, 0.25], ["Ir", "6b", 0, 0, 0], ["O", "36f", 0.0169, 0.1579, 0.4066]], "relaxed_in": "r²SCAN", "starting_structure": "a calculated one from the Open Quantum Materials Database"}, "values": {"magnetic_order": "antiferromagnetic", "kind_of_order_is_decided_in_this_method": false, "net_moment_μB_per_formula_unit": 0.0, "site_moments_μB": {"Ir": [0.34, -0.34], "O": [0.06, -0.06]}, "with_spin_orbit": {"sizes_of_spin_moments_μB": {"Ir": 0.27}}, "without_it_on_the_same_k_points": {"sizes_of_spin_moments_μB": {"Ir": 0.34}}, "list_of_orders": [{"order": "the ground state's order (spins opposed in all of the Ir–Ir pairs at 5.83 Å, 1/3 at 6.18 Å and 2/3 at 7.03 Å)", "energy_meV_per_magnetic_atom": -2.3}, {"order": "parallel spins", "energy_meV_per_magnetic_atom": 0}, {"order": "spins opposed in all of the Ir–Ir pairs at 5.83 Å, all at 6.18 Å and none at 7.03 Å", "energy_meV_per_magnetic_atom": 1.5}, {"order": "spins opposed in half of the Ir–Ir pairs at 5.83 Å, half at 6.18 Å and 1/3 at 7.03 Å", "energy_meV_per_magnetic_atom": 5.1}]}, "ground_state": {"method": "r²SCAN", "program": "dft", "energy_above_hull_meV_per_atom": 23}, "notes_on_the_results": {"notes": ["By their coarse meshes of k-points, the list's energies can be several meV off.", "The magnetic order is undecided, since the lowest states are too close to rank with confidence. One of them has a net moment of 1.0 μB per formula unit, and the values are for another. Spins are opposed in all of the Ir–Ir pairs at 5.84 Å and in 1/3 at 6.18 Å. The spins form alternating (012) layers, 4.9 Å apart.", "This is the lowest state found from nine collinear starts. The list's distances and energies, per Ir, are from rougher runs with fewer k-points, on the structure relaxed from parallel spins. With the two compared states relaxed and with the full k-points, this state lies 2.5 meV per Ir below parallel spins. The list leaves out further states, from +7.2 up.", "In its magnetic order, a distortion shifts atoms by up to 0.01 Å, which is averaged out in the structure that is given.", "Without a U, the gap in r²SCAN of a compound with moments on an open d shell can be several times too narrow."]}}